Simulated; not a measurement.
{"formula": "Tl2Ti(IO3)6", "space_group": "R-3", "property": "effective masses", "method": {"name": "r²SCAN without spin–orbit coupling or phonons, as the bare bands' conductivity masses, averaged over each edge's carriers at 300 K", "program": "The DFT code and BoltzTraP2 26.3.1"}, "notes": ["A carrier's mass is the harmonic mean over directions.", "The distance to the next band is the least at one k-point, among the states within 0.1 eV of the edge.", "Spin–orbit coupling on its heavy atoms can change the masses markedly.", "Coordinates of k are in the reciprocal axes of the conventional cell.", "The remaining notes are on the crystal's structure and ground state.", "The gap in r²SCAN is typically 20 to 30% too narrow, by our tests."], "caution": "Some of these results are doubtful; see the notes after them.", "values": {"electron_mass_mₑ": 4.8, "electron_masses_by_direction_mₑ": {"in the ab plane": 4.1, "along c": 7.2}, "electron_density_of_states_mass_mₑ": 8.0, "effective_density_of_conduction_states_at_300_K_per_cm3": 5.7e+20, "conduction_bottom_at": "zone-boundary point k = (0.5, 0.5, 0)", "distance_to_the_next_conduction_band_eV": 0.0, "hole_mass_mₑ": 3.9, "hole_masses_by_direction_mₑ": {"in the ab plane": 5.9, "along c": 2.3}, "hole_density_of_states_mass_mₑ": 6.8, "effective_density_of_valence_states_at_300_K_per_cm3": 4.4e+20, "valence_top_at": "zone-boundary point k = (0.5, 0.5, 0)", "distance_to_the_next_valence_band_eV": 0.08}, "structure": {"cell": {"a": 11.468, "c": 11.441}, "sites": [["Tl", "6c", 0, 0, 0.3317], ["Ti", "3a", 0, 0, 0], ["I", "18f", 0.019, 0.4035, 0.7765], ["O", "18f", 0.0449, 0.5728, 0.361], ["O", "18f", 0.0571, 0.1542, 0.104], ["O", "18f", 0.0626, 0.5402, 0.1221]], "relaxed_in": "r²SCAN", "starting_structure": "a measured one from the Crystallography Open Database"}, "ground_state": {"method": "r²SCAN", "program": "dft", "energy_above_hull_meV_per_atom": 0, "magnetic_order": "none"}, "notes_on_the_results": {"on_the_method": {"known_error": "We have no test on bands as narrow as its electrons' and holes', whose masses depend strongly on the functional, and whose real carriers often hop as small polarons."}}, "run_times": {"this_property": ["r²SCAN single point with band energies, 5 runs (27 atoms, 3×3×3 k-mesh): from 11 s (bands at 26 k-points) to 46 s (bands at 320 k-points) on 16 vCPUs (AMD EPYC), summing to 2.7 min.", "BoltzTraP2, band interpolation and Boltzmann transport (27 atoms, 8 bands, 415 irreducible k-points): 5 s on 4 vCPUs (AMD EPYC).", "Together these used 44 vCPU-minutes."]}}